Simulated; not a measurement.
{"formula": "La5Si3", "space_group": "I4/mcm", "property": "relaxed structure and ground state", "method": {"name": "r²SCANh", "program": "dft", "in_general": "The crystal is relaxed with density functional theory in a plane-wave PAW code, using r²SCANh, a hybrid of r²SCAN with a tenth of exact exchange, with spin. DFT starts from a learned potential's guess (PET-MAD or PET-OMat) where that lies near the starting structure, and from the starting structure too where the guess goes far. A few collinear magnetic orders are tried wherever a moment survives, and the relaxation keeps the starting symmetry unless such an order lowers it. All this is at 0 K, for perfectly ordered crystals, without zero-point energy, spin–orbit coupling, a Hubbard U or long-range dispersion forces. Here r²SCAN relaxes each crystal first and searches its magnetic orders. r²SCANh then relaxes it again on a coarser k-mesh, and its energy is corrected to the usual mesh by the change that r²SCAN shows between the two. That leaves an error of about 2 meV per atom in an insulator, and up to 20 in a metal. Where both functionals give a crystal no moments and a gap of over 0.15 eV, and r²SCAN shows that the coarser mesh displaces its structure, that is corrected in the same way."}, "notes": ["r²SCANh began from r²SCAN's result, and ran on a coarser k-mesh. Its energy is corrected to the usual mesh by the change that r²SCAN shows between the two, which in a metal leaves it uncertain by 5 to 20 meV per atom."], "values": {"volume_Å3_per_atom": 28.25, "density_g_per_cm3": 5.72, "formation_energy_eV_per_atom": -0.71, "band_gap_eV": 0.0, "magnetic_order": "ferromagnetic", "net_spin_moment_μB_per_formula_unit": 0.2, "largest_atomic_spin_moment_μB": 0.25}, "structure": {"cell": {"a": 8.035, "c": 14.002}, "sites": [["La", "4c", 0, 0, 0], ["La", "16l", 0.1798, 0.6798, 0.1474], ["Si", "4a", 0, 0, 0.25], ["Si", "8h", 0.3879, 0.8879, 0]], "relaxed_in": "r²SCANh", "starting_structure": "a measured one from the Crystallography Open Database", "before_relaxation": {"space_group": "I4/mcm", "cell": {"a": 7.976, "c": 14.107}, "sites": [["La", "4c", 0, 0, 0], ["La", "16l", 0.1769, 0.6769, 0.1466], ["Si", "4a", 0, 0, 0.25], ["Si", "8h", 0.3865, 0.8865, 0]]}}, "measured": ["Measured at an unlisted temperature: a = 7.976 Å and c = 14.107 Å (Gout et al., Journal of Alloys and Compounds 338, 153, 2002; COD 1531377). The relaxed volume is 0.7% larger. In the measured cell, the relaxed fractional coordinates put every atom within 0.04 Å of its measured place."], "notes_on_the_results": {"notes": ["Relaxed La₅Si₃: space group I4/mcm, 16 atoms in the primitive cell, 28.25 Å³ per atom, 5.72 g/cm³", "Neighbours: La1 has 6 Si (4 at 3.24 and 2 at 3.50 Å) and 8 La at 3.60 Å. La2 has 5 Si (1 at 3.14, 2 at 3.17 and 2 at 3.28 Å) and 11 La (3 at 3.29 to 3.60 and 8 at 4.07 to 4.17 Å). Si1 has 10 La (8 at 3.28 and 2 at 3.50 Å). Si2 has 1 Si at 2.55 Å and 8 La (2 at 3.14, 4 at 3.17 and 2 at 3.24 Å).", "Formation energy: −0.710 eV per atom, from double hcp La (space group P6_3/mmc) and Si (space group Fd-3m).", "Magnetism: ferromagnetic, with a net moment of 0.20 μB per formula unit (μ₀M = 0.010 T). The moments within atomic spheres, whose radii are about 0.4 of each atom's shortest bond and so grow with it, are La1 0.25, Si1 −0.04 μB. This order is the lowest that a search in r²SCAN found from eight collinear starts. In r²SCAN itself, the best order with opposed spins lies 40 meV per magnetic atom above parallel spins.", "r²SCAN had relaxed the crystal to 28.32 Å³ per atom.", "Band gap (r²SCANh): none, so it is a metal."]}, "run_times": {"this_calculation": ["r²SCAN single point, 5 runs (16 atoms): from 9 s (75 k-points, light settings) to 29 s (72 k-points, spin-polarised, light settings) on 4 vCPUs (AMD EPYC), summing to 1.9 min.", "r²SCAN single point, 10 runs (spin-polarised): from 17 s (16 atoms, 108 k-points, light settings) to 96 s (32 atoms, 64 k-points, light settings) on 16 vCPUs, summing to 5.5 min.", "r²SCAN relaxation, 2 runs (spin-polarised): 38 s (16 atoms, 5×5×5 k-mesh, 5 steps) and 80 s (32 atoms, 75 k-points, 4 steps) on 16 vCPUs.", "r²SCAN single point (16 atoms, 75 k-points, spin-polarised, light settings): 17 s on 16 vCPUs (AMD EPYC).", "r²SCANh single point (16 atoms, 16 k-points, spin-polarised): 4.8 min on 16 vCPUs (AMD EPYC).", "r²SCANh single point (32 atoms, 8 k-points, spin-polarised): 16 min on 32 vCPUs (Intel Xeon).", "r²SCANh relaxation (16 atoms, 16 k-points, spin-polarised, 4 steps): 10 min on 16 vCPUs (AMD EPYC).", "Together these used 15 vCPU-hours."]}}